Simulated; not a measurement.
{"formula": "Ca2Mn2C2N", "space_group": "C2/m", "property": "altermagnetism and spin splitting", "method": {"name": "r²SCAN", "program": "dft", "known_error": "Its classing of a given order agreed with a second analysis for all 137 antiferromagnets in our tests, so it is as sure as the calculated order and structure."}, "notes": ["The remaining notes are on the crystal's structure and ground state.", "r²SCAN can give a metal moments that are too large, or that the real one lacks, and can choose the wrong order."], "structure": {"cell": {"a": 10.222, "b": 3.439, "c": 5.63, "beta": 106.9}, "sites": [["Ca", "4i", 0.4009, 0, 0.696], ["Mn", "4i", 0.1573, 0, 0.9047], ["C", "4i", 0.3091, 0, 0.2175], ["N", "2a", 0, 0, 0]], "relaxed_in": "r²SCAN", "starting_structure": "a calculated one, made by putting other elements into a structure from the Materials Project or the Crystallography Open Database and relaxing it with the learned potential PET-OMat"}, "values": {"is_altermagnet": false, "largest_spin_moment_within_a_sphere_μB": 1.79}, "ground_state": {"method": "r²SCAN", "program": "dft", "energy_above_hull_meV_per_atom": 68, "magnetic_order": "antiferromagnetic"}, "notes_on_the_results": {"notes": ["In the calculated order, spins are parallel out to 3.44 Å, and opposed in all of the Mn–Mn pairs at 3.67 Å and in all at 4.75 Å. The real crystal's pattern can be another.", "It isn't an altermagnet, since a translation takes one spin's atoms to the other's, which makes the two spins' bands the same at every k-point. None of the orders that were searched is one."]}}